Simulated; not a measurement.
{"material": "amorphous Hf₀.₆La₀.₄O₁.₅₄N₀.₁₇ on GaN", "family": "amorphous insulators on GaN and silicon carbide", "design": {"channel": "GaN", "host": "Hf", "guest": "La", "share": 0.4, "nitrogen": 0.1}, "what": "one periodic stack of amorphous Hf₀.₆La₀.₄O₁.₅₄N₀.₁₇ and GaN(0001), with two interfaces", "formula": "Ga120Hf22La15H18N127O65", "method": "Quenched from the melt with the learned potential PET-MAD, and partly relaxed in r²SCAN with the channel's inner planes held. The barriers use this stack's line-up, HSE06 edges for the channel, and dielectric-dependent PBE0 edges for the vibrating glass. The channel is two mirrored halves, whose backs are capped with hydrogen and face each other across a gap.", "check_against_measurements": {"summary": "Barriers for holes were compared with 18 photoemission values from three groups, mostly of simple oxides on GaN. A change of insulator within one group's values was 0.63 eV off, against 1.03 eV for predicting no change, but among the metal oxides alone it was hardly better than predicting no change. Barriers for electrons failed the same check (1.6 eV off, no better than no change), and oxynitrides, the interface's own dipole and the other properties are unchecked.", "properties": {"barrier for holes": {"bar": "missed, with an error in a change of 0.63 eV, where 0.5 was allowed and predicting no change gives 1.03", "least_change_taken_as_resolved": "0.65 eV"}}, "failed": {"barrier for electrons": "an error in a change of 1.63 eV, against a bar of 0.50 and 1.60 for predicting no change"}}, "known_limit": "Against 12 measured cases on GaN and SiC, ten of this method's conduction edges were within about 0.8 eV, as often high as low. MgO's was about 3 eV too low, and that of an oxide of Al and Ti 1.5 eV too high. So a change in the barrier for electrons between insulators was no better than predicting none.", "caveats": ["By our own rule, a cell is partly crystallised if its cations' strongest Bragg peak is over half a perfect crystal's. Glassy ones have 0.15 to 0.4 of it, and some lie between.", "The hybrid's gaps of these glasses can miss those of real films by about 2 eV either way. Silica's is 9.9 eV against a measured 8.9 (Afanas'ev and Stesmans, 2000), and MgO's barriers on GaN are 2.3 eV for holes and 0.1 for electrons, against a measured 1.2 and 2.8 (Supardan and colleagues, 2019)."], "against_photoemission": "This very pair wasn't compared. In the check's HfO₂ on GaN, the barrier for holes is 0.31 eV above the median of 2 series of measurements (whose values span 1.3 eV). Nitrogen moves the valence edge, and this design may miss by another amount.", "quench_ps": 14.1, "partly_crystallised": false, "strongest_bragg_peak_of_the_cations": 0.247, "barriers_ev": {"electrons": 1.78, "holes": -0.093}, "r2scan_gap_at_one_k_point_ev": 1.742, "largest_force_left_ev_angstrom": 0.097, "structure_from_learned_potential": {"lattice_angstrom": [[9.567, 5.524, 0.0], [-9.567, 5.524, 0.0], [0.0, 0.0, 45.894]], "sites_fractional": [["Ga", 0.0041, 0.5007, 0.6108], ["Ga", 0.1685, 0.8315, 0.6123], ["Ga", 0.0031, 0.0013, 0.6115], ["Ga", 0.1759, 0.3372, 0.6107], ["Ga", 0.3309, 0.6644, 0.6096], ["Ga", 0.3323, 0.1643, 0.6026], ["Ga", 0.5041, 0.5096, 0.6121], ["Ga", 0.6687, 0.8343, 0.6143], ["Ga", 0.5027, 0.9984, 0.6118], ["Ga", 0.671, 0.3337, 0.6039], ["Ga", 0.842, 0.6727, 0.6137], ["Ga", 0.8405, 0.1677, 0.6137], ["N", 0.1664, 0.6674, 0.5963], ["N", 0.3356, 0.9988, 0.5973], ["N", 0.1688, 0.1682, 0.5958], ["N", 0.3387, 0.5017, 0.5957], ["N", 0.5022, 0.833, 0.5977], ["N", 0.5019, 0.3356, 0.5989], ["N", 0.6747, 0.6707, 0.5987], ["N", 0.8333, 0.9997, 0.5984], ["N", 0.6709, 0.1663, 0.5979], ["N", 0.8356, 0.5025, 0.5975], ["N", 0.0059, 0.8357, 0.5974], ["N", 0.0045, 0.3334, 0.5978], ["Ga", 0.1669, 0.6669, 0.5544], ["Ga", 0.333, 0.9967, 0.5539], ["Ga", 0.1641, 0.1666, 0.5534], ["Ga", 0.3336, 0.5002, 0.5541], ["Ga", 0.501, 0.8325, 0.5551], ["Ga", 0.5005, 0.3359, 0.5533], ["Ga", 0.6688, 0.6687, 0.5557], ["Ga", 0.8325, 0.9993, 0.5556], ["Ga", 0.6677, 0.1643, 0.5543], ["Ga", 0.8362, 0.5034, 0.5542], ["Ga", 0.0008, 0.8337, 0.5552], ["Ga", 0.0002, 0.333, 0.5552], ["N", 0.0, 0.5, 0.5408], ["N", 0.1667, 0.8333, 0.5408], ["N", 0.0, 0.0, 0.5408], ["N", 0.1667, 0.3333, 0.5408], ["N", 0.3333, 0.6667, 0.5408], ["N", 0.3333, 0.1667, 0.5408], ["N", 0.5, 0.5, 0.5408], ["N", 0.6667, 0.8333, 0.5408], ["N", 0.5, 0.0, 0.5408], ["N", 0.6667, 0.3333, 0.5408], ["N", 0.8333, 0.6667, 0.5408], ["N", 0.8333, 0.1667, 0.5408], ["Ga", 0.0, 0.5, 0.4982], ["Ga", 0.1667, 0.8333, 0.4982], ["Ga", 0.0, 0.0, 0.4982], ["Ga", 0.1667, 0.3333, 0.4982], ["Ga", 0.3333, 0.6667, 0.4982], ["Ga", 0.3333, 0.1667, 0.4982], ["Ga", 0.5, 0.5, 0.4982], ["Ga", 0.6667, 0.8333, 0.4982], ["Ga", 0.5, 0.0, 0.4982], ["Ga", 0.6667, 0.3333, 0.4982], ["Ga", 0.8333, 0.6667, 0.4982], ["Ga", 0.8333, 0.1667, 0.4982], ["N", 0.1667, 0.6667, 0.4842], ["N", 0.3333, 1.0, 0.4842], ["N", 0.1667, 0.1667, 0.4842], ["N", 0.3333, 0.5, 0.4842], ["N", 0.5, 0.8333, 0.4842], ["N", 0.5, 0.3333, 0.4842], ["N", 0.6667, 0.6667, 0.4842], ["N", 0.8333, 1.0, 0.4842], ["N", 0.6667, 0.1667, 0.4842], ["N", 0.8333, 0.5, 0.4842], ["N", 0.0, 0.8333, 0.4842], ["N", 1.0, 0.3333, 0.4842], ["Ga", 0.1667, 0.6667, 0.4416], ["Ga", 0.3333, 1.0, 0.4416], ["Ga", 0.1667, 0.1667, 0.4416], ["Ga", 0.3333, 0.5, 0.4416], ["Ga", 0.5, 0.8333, 0.4416], ["Ga", 0.5, 0.3333, 0.4416], ["Ga", 0.6667, 0.6667, 0.4416], ["Ga", 0.8333, 1.0, 0.4416], ["Ga", 0.6667, 0.1667, 0.4416], ["Ga", 0.8333, 0.5, 0.4416], ["Ga", 0.0, 0.8333, 0.4416], ["Ga", 1.0, 0.3333, 0.4416], ["N", 0.0, 0.5, 0.4276], ["N", 0.1667, 0.8333, 0.4276], ["N", 0.0, 0.0, 0.4276], ["N", 0.1667, 0.3333, 0.4276], ["N", 0.3333, 0.6667, 0.4276], ["N", 0.3333, 0.1667, 0.4276], ["N", 0.5, 0.5, 0.4276], ["N", 0.6667, 0.8333, 0.4276], ["N", 0.5, 0.0, 0.4276], ["N", 0.6667, 0.3333, 0.4276], ["N", 0.8333, 0.6667, 0.4276], ["N", 0.8333, 0.1667, 0.4276], ["Ga", 0.0, 0.5, 0.385], ["Ga", 0.1667, 0.8333, 0.385], ["Ga", 0.0, 0.0, 0.385], ["Ga", 0.1667, 0.3333, 0.385], ["Ga", 0.3333, 0.6667, 0.385], ["Ga", 0.3333, 0.1667, 0.385], ["Ga", 0.5, 0.5, 0.385], ["Ga", 0.6667, 0.8333, 0.385], ["Ga", 0.5, 0.0, 0.385], ["Ga", 0.6667, 0.3333, 0.385], ["Ga", 0.8333, 0.6667, 0.385], ["Ga", 0.8333, 0.1667, 0.385], ["N", 0.1667, 0.6667, 0.3711], ["N", 0.3333, 1.0, 0.3711], ["N", 0.1667, 0.1667, 0.3711], ["N", 0.3333, 0.5, 0.3711], ["N", 0.5, 0.8333, 0.3711], ["N", 0.5, 0.3333, 0.3711], ["N", 0.6667, 0.6667, 0.3711], ["N", 0.8333, 1.0, 0.3711], ["N", 0.6667, 0.1667, 0.3711], ["N", 0.8333, 0.5, 0.3711], ["N", 0.0, 0.8333, 0.3711], ["N", 1.0, 0.3333, 0.3711], ["H", 0.3333, 1.0, 0.3488], ["H", 0.1667, 0.1667, 0.3488], ["H", 0.3333, 0.5, 0.3488], ["H", 0.5, 0.8333, 0.3488], ["H", 0.6667, 0.6667, 0.3488], ["H", 0.6667, 0.1667, 0.3488], ["H", 0.8333, 0.5, 0.3488], ["H", 0.0, 0.8333, 0.3488], ["H", 1.0, 0.3333, 0.3488], ["Ga", 0.9942, 0.4974, 0.9991], ["Ga", 0.1579, 0.8301, 0.9998], ["Ga", 0.9934, 0.9972, 0.0013], ["Ga", 0.16, 0.3308, 0.9985], ["Ga", 0.3235, 0.6599, 0.9975], ["Ga", 0.3244, 0.1624, 0.9993], ["Ga", 0.49, 0.4936, 0.9995], ["Ga", 0.6611, 0.8285, 0.0017], ["Ga", 0.4919, 0.9981, 0.0019], ["Ga", 0.6574, 0.3283, 0.0015], ["Ga", 0.8268, 0.6609, 0.0028], ["Ga", 0.8262, 0.1639, 0.0016], ["N", 0.1605, 0.6639, 0.0128], ["N", 0.3238, 0.996, 0.0142], ["N", 0.1605, 0.1659, 0.014], ["N", 0.3249, 0.497, 0.0133], ["N", 0.4917, 0.8279, 0.0128], ["N", 0.4915, 0.3286, 0.0143], ["N", 0.6587, 0.6606, 0.0146], ["N", 0.8261, 0.9967, 0.0144], ["N", 0.66, 0.1626, 0.0151], ["N", 0.8276, 0.4936, 0.0144], ["N", 0.9925, 0.8303, 0.0148], ["N", 0.9957, 0.3324, 0.0135], ["Ga", 0.1663, 0.6664, 0.056], ["Ga", 0.3317, 0.9998, 0.0567], ["Ga", 0.1666, 0.1674, 0.0564], ["Ga", 0.3321, 0.4997, 0.056], ["Ga", 0.4982, 0.832, 0.0562], ["Ga", 0.4987, 0.3328, 0.0566], ["Ga", 0.6653, 0.6654, 0.057], ["Ga", 0.8328, 0.9997, 0.057], ["Ga", 0.6661, 0.1663, 0.0573], ["Ga", 0.8332, 0.4988, 0.0569], ["Ga", 0.9997, 0.8334, 0.0571], ["Ga", 0.0006, 0.3339, 0.0563], ["N", 0.0, 0.5, 0.0705], ["N", 0.1667, 0.8333, 0.0705], ["N", 0.0, 0.0, 0.0705], ["N", 0.1667, 0.3333, 0.0705], ["N", 0.3333, 0.6667, 0.0705], ["N", 0.3333, 0.1667, 0.0705], ["N", 0.5, 0.5, 0.0705], ["N", 0.6667, 0.8333, 0.0705], ["N", 0.5, 0.0, 0.0705], ["N", 0.6667, 0.3333, 0.0705], ["N", 0.8333, 0.6667, 0.0705], ["N", 0.8333, 0.1667, 0.0705], ["Ga", 0.0, 0.5, 0.1132], ["Ga", 0.1667, 0.8333, 0.1132], ["Ga", 0.0, 0.0, 0.1132], ["Ga", 0.1667, 0.3333, 0.1132], ["Ga", 0.3333, 0.6667, 0.1132], ["Ga", 0.3333, 0.1667, 0.1132], ["Ga", 0.5, 0.5, 0.1132], ["Ga", 0.6667, 0.8333, 0.1132], ["Ga", 0.5, 0.0, 0.1132], ["Ga", 0.6667, 0.3333, 0.1132], ["Ga", 0.8333, 0.6667, 0.1132], ["Ga", 0.8333, 0.1667, 0.1132], ["N", 0.1667, 0.6667, 0.1271], ["N", 0.3333, 1.0, 0.1271], ["N", 0.1667, 0.1667, 0.1271], ["N", 0.3333, 0.5, 0.1271], ["N", 0.5, 0.8333, 0.1271], ["N", 0.5, 0.3333, 0.1271], ["N", 0.6667, 0.6667, 0.1271], ["N", 0.8333, 1.0, 0.1271], ["N", 0.6667, 0.1667, 0.1271], ["N", 0.8333, 0.5, 0.1271], ["N", 0.0, 0.8333, 0.1271], ["N", 1.0, 0.3333, 0.1271], ["Ga", 0.1667, 0.6667, 0.1698], ["Ga", 0.3333, 1.0, 0.1698], ["Ga", 0.1667, 0.1667, 0.1698], ["Ga", 0.3333, 0.5, 0.1698], ["Ga", 0.5, 0.8333, 0.1698], ["Ga", 0.5, 0.3333, 0.1698], ["Ga", 0.6667, 0.6667, 0.1698], ["Ga", 0.8333, 1.0, 0.1698], ["Ga", 0.6667, 0.1667, 0.1698], ["Ga", 0.8333, 0.5, 0.1698], ["Ga", 0.0, 0.8333, 0.1698], ["Ga", 1.0, 0.3333, 0.1698], ["N", 0.0, 0.5, 0.1837], ["N", 0.1667, 0.8333, 0.1837], ["N", 0.0, 0.0, 0.1837], ["N", 0.1667, 0.3333, 0.1837], ["N", 0.3333, 0.6667, 0.1837], ["N", 0.3333, 0.1667, 0.1837], ["N", 0.5, 0.5, 0.1837], ["N", 0.6667, 0.8333, 0.1837], ["N", 0.5, 0.0, 0.1837], ["N", 0.6667, 0.3333, 0.1837], ["N", 0.8333, 0.6667, 0.1837], ["N", 0.8333, 0.1667, 0.1837], ["Ga", 0.0, 0.5, 0.2264], ["Ga", 0.1667, 0.8333, 0.2264], ["Ga", 0.0, 0.0, 0.2264], ["Ga", 0.1667, 0.3333, 0.2264], ["Ga", 0.3333, 0.6667, 0.2264], ["Ga", 0.3333, 0.1667, 0.2264], ["Ga", 0.5, 0.5, 0.2264], ["Ga", 0.6667, 0.8333, 0.2264], ["Ga", 0.5, 0.0, 0.2264], ["Ga", 0.6667, 0.3333, 0.2264], ["Ga", 0.8333, 0.6667, 0.2264], ["Ga", 0.8333, 0.1667, 0.2264], ["N", 0.1667, 0.6667, 0.2403], ["N", 0.3333, 1.0, 0.2403], ["N", 0.1667, 0.1667, 0.2403], ["N", 0.3333, 0.5, 0.2403], ["N", 0.5, 0.8333, 0.2403], ["N", 0.5, 0.3333, 0.2403], ["N", 0.6667, 0.6667, 0.2403], ["N", 0.8333, 1.0, 0.2403], ["N", 0.6667, 0.1667, 0.2403], ["N", 0.8333, 0.5, 0.2403], ["N", 0.0, 0.8333, 0.2403], ["N", 1.0, 0.3333, 0.2403], ["H", 0.3333, 1.0, 0.2625], ["H", 0.1667, 0.1667, 0.2625], ["H", 0.3333, 0.5, 0.2625], ["H", 0.5, 0.8333, 0.2625], ["H", 0.6667, 0.6667, 0.2625], ["H", 0.6667, 0.1667, 0.2625], ["H", 0.8333, 0.5, 0.2625], ["H", 0.0, 0.8333, 0.2625], ["H", 1.0, 0.3333, 0.2625], ["Hf", 0.4627, 0.6682, 0.6736], ["O", 0.478, 0.3102, 0.9101], ["O", 0.4165, 0.3369, 0.8507], ["O", 0.2265, 0.9385, 0.7773], ["N", 0.4809, 0.4928, 0.9584], ["N", 0.1378, 0.1539, 0.9123], ["N", 0.0963, 0.3535, 0.8379], ["La", 0.932, 0.3971, 0.75], ["La", 0.046, 0.346, 0.6788], ["Hf", 0.4028, 0.9213, 0.7653], ["Hf", 0.2348, 0.8617, 0.8738], ["N", 0.649, 0.1772, 0.9088], ["O", 0.689, 0.3736, 0.7588], ["O", 0.8167, 0.0098, 0.9056], ["O", 0.63, 0.3451, 0.82], ["N", 0.0955, 0.9243, 0.862], ["O", 0.472, 0.0106, 0.7275], ["O", 0.1552, 0.3283, 0.9568], ["O", 0.0286, 0.5223, 0.7077], ["Hf", 0.089, 0.7897, 0.746], ["La", 0.8405, 0.8324, 0.8711], ["O", 0.2335, 0.6788, 0.854], ["O", 0.606, 0.6782, 0.9018], ["O", 0.3806, 0.5275, 0.7072], ["Hf", 0.4916, 0.5321, 0.8674], ["O", 0.8114, 0.6392, 0.9622], ["O", 0.7757, 0.932, 0.7192], ["Hf", 0.7336, 0.5582, 0.7361], ["O", 0.3109, 0.6337, 0.6486], ["N", 0.3124, 0.1542, 0.9579], ["O", 0.8994, 0.8372, 0.8107], ["O", 0.3751, 0.1998, 0.746], ["O", 0.6508, 0.8255, 0.6549], ["O", 0.887, 0.6866, 0.6525], ["O", 0.0239, 0.0179, 0.6499], ["O", 0.8923, 0.4289, 0.8099], ["O", 0.1508, 0.492, 0.7858], ["La", 0.1797, 0.2138, 0.863], ["La", 0.3871, 0.5801, 0.7576], ["Hf", 0.5605, 0.2302, 0.7262], ["O", 0.0273, 0.9481, 0.7458], ["O", 0.2892, 0.3461, 0.7762], ["La", 0.9431, 0.9131, 0.6902], ["O", 0.7069, 0.1816, 0.8493], ["Hf", 0.3531, 0.935, 0.6832], ["O", 0.0463, 0.2421, 0.7505], ["O", 0.4285, 0.1438, 0.688], ["O", 0.312, 0.6596, 0.9565], ["O", 0.12, 0.8229, 0.9601], ["Hf", 0.1404, 0.9905, 0.9334], ["La", 0.3745, 0.324, 0.6811], ["O", 0.1515, 0.1747, 0.7031], ["La", 0.644, 0.3461, 0.8728], ["Hf", 0.9697, 0.1447, 0.9339], ["O", 0.5408, 0.1023, 0.7878], ["Hf", 0.6537, 0.6476, 0.9421], ["O", 0.8252, 0.486, 0.9108], ["O", 0.6466, 0.3006, 0.9613], ["O", 0.3216, 0.4442, 0.8968], ["O", 0.4859, 0.8992, 0.8836], ["Hf", 0.69, 0.0486, 0.8807], ["O", 0.6961, 0.5835, 0.8573], ["O", 0.1288, 0.7007, 0.9055], ["Hf", 0.9694, 0.6626, 0.9334], ["O", 0.8656, 0.1796, 0.7916], ["La", 0.4126, 0.2383, 0.7984], ["O", 0.0457, 0.6995, 0.8179], ["La", 0.1665, 0.5155, 0.9161], ["O", 0.1899, 0.8206, 0.6524], ["O", 0.7466, 0.2361, 0.7164], ["O", 0.8481, 0.1777, 0.6537], ["O", 0.8358, 0.1774, 0.9613], ["O", 0.2409, 0.7391, 0.7513], ["Hf", 0.1693, 0.1574, 0.7442], ["O", 0.4433, 0.8198, 0.6941], ["O", 0.9959, 0.0109, 0.9611], ["O", 0.1579, 0.8437, 0.7045], ["O", 0.5043, 0.821, 0.7784], ["O", 0.9226, 0.6145, 0.7609], ["La", 0.4904, 0.8396, 0.934], ["O", 0.2004, 0.334, 0.6498], ["Hf", 0.0962, 0.5333, 0.8248], ["La", 0.7991, 0.5891, 0.8074], ["O", 0.3113, 0.9956, 0.9098], ["O", 0.5949, 0.4147, 0.7084], ["O", 0.4552, 0.6149, 0.835], ["O", 0.146, 0.1248, 0.8098], ["O", 0.5031, 0.5217, 0.6517], ["Hf", 0.0897, 0.2779, 0.7971], ["O", 0.002, 0.5023, 0.6506], ["O", 0.9629, 0.307, 0.9119], ["O", 0.8954, 0.6884, 0.7098], ["O", 0.4821, 0.0017, 0.9615], ["N", 0.6566, 0.6506, 0.7615], ["Hf", 0.0202, 0.6586, 0.6773], ["O", 0.7038, 0.9234, 0.8495], ["O", 0.3212, 0.9463, 0.8344], ["O", 0.4976, 0.0023, 0.651], ["Hf", 0.1081, 0.9062, 0.8179], ["La", 0.4679, 0.823, 0.8328], ["Hf", 0.3277, 0.3279, 0.9343], ["O", 0.6558, 0.8102, 0.9607], ["Hf", 0.7263, 0.2307, 0.8082], ["O", 0.9812, 0.5003, 0.9577], ["La", 0.7806, 0.8954, 0.768], ["Hf", 0.8081, 0.3202, 0.9354], ["O", 0.9469, 0.8164, 0.916], ["La", 0.681, 0.0281, 0.6886], ["Hf", 0.4799, 0.1521, 0.9348]]}, "structure_after_r2scan": {"lattice_angstrom": [[9.567, 5.524, 0.0], [-9.567, 5.524, 0.0], [0.0, 0.0, 45.894]], "sites_fractional": [["Ga", 0.0051, 0.5024, 0.6112], ["Ga", 0.1704, 0.8328, 0.6126], ["Ga", 0.007, 0.0018, 0.6117], ["Ga", 0.1776, 0.3385, 0.6111], ["Ga", 0.3322, 0.6653, 0.6104], ["Ga", 0.3316, 0.164, 0.6038], ["Ga", 0.5058, 0.5119, 0.6121], ["Ga", 0.671, 0.836, 0.6147], ["Ga", 0.5047, 0.9996, 0.612], ["Ga", 0.672, 0.3337, 0.6049], ["Ga", 0.8432, 0.6736, 0.6138], ["Ga", 0.8445, 0.1696, 0.6143], ["N", 0.1683, 0.6684, 0.5965], ["N", 0.3376, 0.0001, 0.5973], ["N", 0.1702, 0.1702, 0.5955], ["N", 0.3401, 0.5035, 0.5957], ["N", 0.5037, 0.8337, 0.5978], ["N", 0.5027, 0.336, 0.599], ["N", 0.6766, 0.6726, 0.5985], ["N", 0.8368, 0.001, 0.5987], ["N", 0.6741, 0.1676, 0.598], ["N", 0.8361, 0.5025, 0.5976], ["N", 0.0075, 0.8355, 0.5971], ["N", 0.0064, 0.3356, 0.5979], ["Ga", 0.1672, 0.667, 0.5547], ["Ga", 0.3331, 0.9971, 0.5543], ["Ga", 0.1645, 0.1669, 0.5536], ["Ga", 0.3337, 0.5005, 0.5544], ["Ga", 0.501, 0.8324, 0.5555], ["Ga", 0.5005, 0.3358, 0.5538], ["Ga", 0.6692, 0.6691, 0.5559], ["Ga", 0.8329, 0.9995, 0.5561], ["Ga", 0.6682, 0.1647, 0.5548], ["Ga", 0.8361, 0.5033, 0.5546], ["Ga", 0.001, 0.8336, 0.5553], ["Ga", 0.0005, 0.3332, 0.5555], ["N", 0.0, 0.5, 0.5408], ["N", 0.1667, 0.8333, 0.5408], ["N", 0.0, 0.0, 0.5408], ["N", 0.1667, 0.3333, 0.5408], ["N", 0.3333, 0.6667, 0.5408], ["N", 0.3333, 0.1667, 0.5408], ["N", 0.5, 0.5, 0.5408], ["N", 0.6667, 0.8333, 0.5408], ["N", 0.5, 0.0, 0.5408], ["N", 0.6667, 0.3333, 0.5408], ["N", 0.8333, 0.6667, 0.5408], ["N", 0.8333, 0.1667, 0.5408], ["Ga", 0.0, 0.5, 0.4982], ["Ga", 0.1667, 0.8333, 0.4982], ["Ga", 0.0, 0.0, 0.4982], ["Ga", 0.1667, 0.3333, 0.4982], ["Ga", 0.3333, 0.6667, 0.4982], ["Ga", 0.3333, 0.1667, 0.4982], ["Ga", 0.5, 0.5, 0.4982], ["Ga", 0.6667, 0.8333, 0.4982], ["Ga", 0.5, 0.0, 0.4982], ["Ga", 0.6667, 0.3333, 0.4982], ["Ga", 0.8333, 0.6667, 0.4982], ["Ga", 0.8333, 0.1667, 0.4982], ["N", 0.1667, 0.6667, 0.4842], ["N", 0.3333, 1.0, 0.4842], ["N", 0.1667, 0.1667, 0.4842], ["N", 0.3333, 0.5, 0.4842], ["N", 0.5, 0.8333, 0.4842], ["N", 0.5, 0.3333, 0.4842], ["N", 0.6667, 0.6667, 0.4842], ["N", 0.8333, 1.0, 0.4842], ["N", 0.6667, 0.1667, 0.4842], ["N", 0.8333, 0.5, 0.4842], ["N", 0.0, 0.8333, 0.4842], ["N", 1.0, 0.3333, 0.4842], ["Ga", 0.1667, 0.6667, 0.4416], ["Ga", 0.3333, 1.0, 0.4416], ["Ga", 0.1667, 0.1667, 0.4416], ["Ga", 0.3333, 0.5, 0.4416], ["Ga", 0.5, 0.8333, 0.4416], ["Ga", 0.5, 0.3333, 0.4416], ["Ga", 0.6667, 0.6667, 0.4416], ["Ga", 0.8333, 1.0, 0.4416], ["Ga", 0.6667, 0.1667, 0.4416], ["Ga", 0.8333, 0.5, 0.4416], ["Ga", 0.0, 0.8333, 0.4416], ["Ga", 1.0, 0.3333, 0.4416], ["N", 0.0, 0.5, 0.4276], ["N", 0.1667, 0.8333, 0.4276], ["N", 0.0, 0.0, 0.4276], ["N", 0.1667, 0.3333, 0.4276], ["N", 0.3333, 0.6667, 0.4276], ["N", 0.3333, 0.1667, 0.4276], ["N", 0.5, 0.5, 0.4276], ["N", 0.6667, 0.8333, 0.4276], ["N", 0.5, 0.0, 0.4276], ["N", 0.6667, 0.3333, 0.4276], ["N", 0.8333, 0.6667, 0.4276], ["N", 0.8333, 0.1667, 0.4276], ["Ga", 0.0, 0.5, 0.385], ["Ga", 0.1667, 0.8333, 0.385], ["Ga", 0.0, 0.0, 0.385], ["Ga", 0.1667, 0.3333, 0.385], ["Ga", 0.3333, 0.6667, 0.385], ["Ga", 0.3333, 0.1667, 0.385], ["Ga", 0.5, 0.5, 0.385], ["Ga", 0.6667, 0.8333, 0.385], ["Ga", 0.5, 0.0, 0.385], ["Ga", 0.6667, 0.3333, 0.385], ["Ga", 0.8333, 0.6667, 0.385], ["Ga", 0.8333, 0.1667, 0.385], ["N", 0.1667, 0.6667, 0.3711], ["N", 0.3333, 1.0, 0.3711], ["N", 0.1667, 0.1667, 0.3711], ["N", 0.3333, 0.5, 0.3711], ["N", 0.5, 0.8333, 0.3711], ["N", 0.5, 0.3333, 0.3711], ["N", 0.6667, 0.6667, 0.3711], ["N", 0.8333, 1.0, 0.3711], ["N", 0.6667, 0.1667, 0.3711], ["N", 0.8333, 0.5, 0.3711], ["N", 0.0, 0.8333, 0.3711], ["N", 1.0, 0.3333, 0.3711], ["H", 0.3333, 1.0, 0.3488], ["H", 0.1667, 0.1667, 0.3488], ["H", 0.3333, 0.5, 0.3488], ["H", 0.5, 0.8333, 0.3488], ["H", 0.6667, 0.6667, 0.3488], ["H", 0.6667, 0.1667, 0.3488], ["H", 0.8333, 0.5, 0.3488], ["H", 0.0, 0.8333, 0.3488], ["H", 1.0, 0.3333, 0.3488], ["Ga", 0.9964, 0.4993, 0.9991], ["Ga", 0.16, 0.8318, 0.9995], ["Ga", 0.996, 0.9994, 0.0012], ["Ga", 0.1626, 0.333, 0.9984], ["Ga", 0.3266, 0.6626, 0.9974], ["Ga", 0.3266, 0.1643, 0.999], ["Ga", 0.4928, 0.4959, 0.999], ["Ga", 0.6635, 0.8304, 0.0015], ["Ga", 0.4942, 0.9994, 0.0015], ["Ga", 0.6593, 0.3295, 0.0012], ["Ga", 0.829, 0.6625, 0.0027], ["Ga", 0.8285, 0.166, 0.0015], ["N", 0.1628, 0.6658, 0.0129], ["N", 0.326, 0.9973, 0.0141], ["N", 0.1625, 0.1679, 0.0141], ["N", 0.3276, 0.4992, 0.0132], ["N", 0.4944, 0.8298, 0.013], ["N", 0.4939, 0.3305, 0.0142], ["N", 0.6613, 0.6628, 0.0146], ["N", 0.8284, 0.9986, 0.0143], ["N", 0.6619, 0.1639, 0.0151], ["N", 0.8295, 0.495, 0.0144], ["N", 0.9946, 0.8321, 0.0147], ["N", 0.9981, 0.3344, 0.0136], ["Ga", 0.1666, 0.6667, 0.0558], ["Ga", 0.3319, 0.9999, 0.0564], ["Ga", 0.1669, 0.1678, 0.0563], ["Ga", 0.3324, 0.5, 0.0558], ["Ga", 0.4985, 0.8322, 0.0561], ["Ga", 0.4989, 0.333, 0.0563], ["Ga", 0.6654, 0.6656, 0.0568], ["Ga", 0.8329, 0.9999, 0.0568], ["Ga", 0.6662, 0.1664, 0.0571], ["Ga", 0.8332, 0.4988, 0.0568], ["Ga", 0.9999, 0.8336, 0.0569], ["Ga", 0.0009, 0.3342, 0.0562], ["N", 0.0, 0.5, 0.0705], ["N", 0.1667, 0.8333, 0.0705], ["N", 0.0, 0.0, 0.0705], ["N", 0.1667, 0.3333, 0.0705], ["N", 0.3333, 0.6667, 0.0705], ["N", 0.3333, 0.1667, 0.0705], ["N", 0.5, 0.5, 0.0705], ["N", 0.6667, 0.8333, 0.0705], ["N", 0.5, 0.0, 0.0705], ["N", 0.6667, 0.3333, 0.0705], ["N", 0.8333, 0.6667, 0.0705], ["N", 0.8333, 0.1667, 0.0705], ["Ga", 0.0, 0.5, 0.1132], ["Ga", 0.1667, 0.8333, 0.1132], ["Ga", 0.0, 0.0, 0.1132], ["Ga", 0.1667, 0.3333, 0.1132], ["Ga", 0.3333, 0.6667, 0.1132], ["Ga", 0.3333, 0.1667, 0.1132], ["Ga", 0.5, 0.5, 0.1132], ["Ga", 0.6667, 0.8333, 0.1132], ["Ga", 0.5, 0.0, 0.1132], ["Ga", 0.6667, 0.3333, 0.1132], ["Ga", 0.8333, 0.6667, 0.1132], ["Ga", 0.8333, 0.1667, 0.1132], ["N", 0.1667, 0.6667, 0.1271], ["N", 0.3333, 1.0, 0.1271], ["N", 0.1667, 0.1667, 0.1271], ["N", 0.3333, 0.5, 0.1271], ["N", 0.5, 0.8333, 0.1271], ["N", 0.5, 0.3333, 0.1271], ["N", 0.6667, 0.6667, 0.1271], ["N", 0.8333, 1.0, 0.1271], ["N", 0.6667, 0.1667, 0.1271], ["N", 0.8333, 0.5, 0.1271], ["N", 0.0, 0.8333, 0.1271], ["N", 1.0, 0.3333, 0.1271], ["Ga", 0.1667, 0.6667, 0.1698], ["Ga", 0.3333, 1.0, 0.1698], ["Ga", 0.1667, 0.1667, 0.1698], ["Ga", 0.3333, 0.5, 0.1698], ["Ga", 0.5, 0.8333, 0.1698], ["Ga", 0.5, 0.3333, 0.1698], ["Ga", 0.6667, 0.6667, 0.1698], ["Ga", 0.8333, 1.0, 0.1698], ["Ga", 0.6667, 0.1667, 0.1698], ["Ga", 0.8333, 0.5, 0.1698], ["Ga", 0.0, 0.8333, 0.1698], ["Ga", 1.0, 0.3333, 0.1698], ["N", 0.0, 0.5, 0.1837], ["N", 0.1667, 0.8333, 0.1837], ["N", 0.0, 0.0, 0.1837], ["N", 0.1667, 0.3333, 0.1837], ["N", 0.3333, 0.6667, 0.1837], ["N", 0.3333, 0.1667, 0.1837], ["N", 0.5, 0.5, 0.1837], ["N", 0.6667, 0.8333, 0.1837], ["N", 0.5, 0.0, 0.1837], ["N", 0.6667, 0.3333, 0.1837], ["N", 0.8333, 0.6667, 0.1837], ["N", 0.8333, 0.1667, 0.1837], ["Ga", 0.0, 0.5, 0.2264], ["Ga", 0.1667, 0.8333, 0.2264], ["Ga", 0.0, 0.0, 0.2264], ["Ga", 0.1667, 0.3333, 0.2264], ["Ga", 0.3333, 0.6667, 0.2264], ["Ga", 0.3333, 0.1667, 0.2264], ["Ga", 0.5, 0.5, 0.2264], ["Ga", 0.6667, 0.8333, 0.2264], ["Ga", 0.5, 0.0, 0.2264], ["Ga", 0.6667, 0.3333, 0.2264], ["Ga", 0.8333, 0.6667, 0.2264], ["Ga", 0.8333, 0.1667, 0.2264], ["N", 0.1667, 0.6667, 0.2403], ["N", 0.3333, 1.0, 0.2403], ["N", 0.1667, 0.1667, 0.2403], ["N", 0.3333, 0.5, 0.2403], ["N", 0.5, 0.8333, 0.2403], ["N", 0.5, 0.3333, 0.2403], ["N", 0.6667, 0.6667, 0.2403], ["N", 0.8333, 1.0, 0.2403], ["N", 0.6667, 0.1667, 0.2403], ["N", 0.8333, 0.5, 0.2403], ["N", 0.0, 0.8333, 0.2403], ["N", 1.0, 0.3333, 0.2403], ["H", 0.3333, 1.0, 0.2625], ["H", 0.1667, 0.1667, 0.2625], ["H", 0.3333, 0.5, 0.2625], ["H", 0.5, 0.8333, 0.2625], ["H", 0.6667, 0.6667, 0.2625], ["H", 0.6667, 0.1667, 0.2625], ["H", 0.8333, 0.5, 0.2625], ["H", 0.0, 0.8333, 0.2625], ["H", 1.0, 0.3333, 0.2625], ["Hf", 0.4699, 0.6765, 0.674], ["O", 0.478, 0.3086, 0.9099], ["O", 0.4215, 0.3436, 0.8502], ["O", 0.239, 0.9452, 0.7787], ["N", 0.4882, 0.4969, 0.958], ["N", 0.1408, 0.1567, 0.9127], ["N", 0.0978, 0.3592, 0.8384], ["La", 0.9474, 0.4131, 0.7505], ["La", 0.0555, 0.36, 0.6793], ["Hf", 0.4141, 0.9282, 0.7633], ["Hf", 0.2374, 0.8677, 0.8736], ["N", 0.6528, 0.1804, 0.9089], ["O", 0.7028, 0.3872, 0.7578], ["O", 0.8201, 0.0127, 0.9056], ["O", 0.637, 0.3454, 0.8194], ["N", 0.095, 0.9282, 0.8626], ["O", 0.4891, 0.0257, 0.7262], ["O", 0.1605, 0.3326, 0.957], ["O", 0.0385, 0.5388, 0.7074], ["Hf", 0.0997, 0.806, 0.7456], ["La", 0.8397, 0.8347, 0.8704], ["O", 0.2452, 0.6943, 0.8526], ["O", 0.6057, 0.681, 0.9016], ["O", 0.3935, 0.5365, 0.7075], ["Hf", 0.4935, 0.5392, 0.8662], ["O", 0.8144, 0.6406, 0.9625], ["O", 0.7944, 0.9537, 0.7198], ["Hf", 0.746, 0.5717, 0.7356], ["O", 0.3148, 0.6365, 0.6494], ["N", 0.3151, 0.1564, 0.9578], ["O", 0.9013, 0.8427, 0.8106], ["O", 0.388, 0.2073, 0.7462], ["O", 0.656, 0.8321, 0.655], ["O", 0.889, 0.6882, 0.652], ["O", 0.0495, 0.0198, 0.6492], ["O", 0.903, 0.4343, 0.8063], ["O", 0.1687, 0.506, 0.7873], ["La", 0.1839, 0.2179, 0.8635], ["La", 0.4057, 0.5832, 0.7591], ["Hf", 0.5761, 0.2461, 0.7256], ["O", 0.0449, 0.9682, 0.7471], ["O", 0.3006, 0.3482, 0.778], ["La", 0.9638, 0.937, 0.6915], ["O", 0.7255, 0.1979, 0.8499], ["Hf", 0.362, 0.9458, 0.6835], ["O", 0.0665, 0.2689, 0.7506], ["O", 0.4398, 0.156, 0.6871], ["O", 0.3182, 0.6643, 0.9567], ["O", 0.1218, 0.8247, 0.9601], ["Hf", 0.1415, 0.9919, 0.933], ["La", 0.3848, 0.3342, 0.6815], ["O", 0.1632, 0.1907, 0.7038], ["La", 0.6467, 0.3514, 0.8727], ["Hf", 0.9724, 0.1476, 0.9339], ["O", 0.5522, 0.0992, 0.789], ["Hf", 0.6606, 0.6521, 0.9414], ["O", 0.8257, 0.4887, 0.9109], ["O", 0.6488, 0.3008, 0.9613], ["O", 0.3251, 0.4475, 0.8965], ["O", 0.497, 0.9079, 0.883], ["Hf", 0.7, 0.0582, 0.8803], ["O", 0.6968, 0.5871, 0.8568], ["O", 0.1309, 0.7026, 0.9051], ["Hf", 0.9721, 0.6647, 0.933], ["O", 0.8736, 0.1756, 0.7916], ["La", 0.4133, 0.2222, 0.8006], ["O", 0.0458, 0.7034, 0.8202], ["La", 0.1715, 0.5182, 0.917], ["O", 0.1985, 0.8244, 0.6522], ["O", 0.7611, 0.25, 0.7157], ["O", 0.8603, 0.1807, 0.654], ["O", 0.8394, 0.1809, 0.9615], ["O", 0.2486, 0.7526, 0.7493], ["Hf", 0.1863, 0.1771, 0.7451], ["O", 0.4509, 0.8283, 0.694], ["O", 0.999, 0.0142, 0.9612], ["O", 0.1672, 0.8633, 0.7038], ["O", 0.5129, 0.8274, 0.7773], ["O", 0.934, 0.6324, 0.7607], ["La", 0.497, 0.8434, 0.9327], ["O", 0.2038, 0.337, 0.6498], ["Hf", 0.1048, 0.5417, 0.8249], ["La", 0.7997, 0.59, 0.8064], ["O", 0.3129, 0.9955, 0.9103], ["O", 0.6074, 0.4273, 0.7076], ["O", 0.463, 0.6294, 0.8344], ["O", 0.1458, 0.1287, 0.811], ["O", 0.509, 0.5303, 0.6513], ["Hf", 0.0979, 0.2852, 0.798], ["O", 0.0046, 0.5086, 0.6507], ["O", 0.9667, 0.3106, 0.9121], ["O", 0.908, 0.7087, 0.7097], ["O", 0.4861, 0.002, 0.9613], ["N", 0.6659, 0.656, 0.7621], ["Hf", 0.027, 0.6704, 0.6771], ["O", 0.7122, 0.9363, 0.8483], ["O", 0.3285, 0.9697, 0.8357], ["O", 0.5051, 0.0112, 0.6508], ["Hf", 0.1072, 0.9098, 0.8184], ["La", 0.4768, 0.8395, 0.8318], ["Hf", 0.3333, 0.3311, 0.9342], ["O", 0.6602, 0.8119, 0.9606], ["Hf", 0.7395, 0.2356, 0.8084], ["O", 0.9838, 0.5037, 0.9579], ["La", 0.7912, 0.9093, 0.7696], ["Hf", 0.8109, 0.3235, 0.9353], ["O", 0.9435, 0.8158, 0.9165], ["La", 0.6887, 0.0375, 0.6896], ["Hf", 0.4821, 0.1519, 0.9346]]}, "definitions": "The barrier for holes is the channel's valence edge less the insulator's, and that for electrons is the insulator's conduction edge less the channel's. By our own rule, the glass's valence edge passes over one filled level for every 20 anions, which in oxides usually puts it 0.2 to 0.7 eV under the highest, and with nitrogen can put it further. Its conduction edge passes over up to as many empty levels that are spread over fewer than ten atoms.", "run_times": ["r²SCAN and HSE06 on the channel's crystal (4 atoms): 11 s on 16 vCPUs (Intel Xeon).", "melt, quench and vibrations of the glass with PET-MAD, 6 runs (95 atoms): 2,082 to 2,188 s each on 4 vCPUs (AMD EPYC).", "r²SCAN relaxation of the glass in the DFT code, 6 runs (95 atoms): 188 to 1,425 s each on 16 vCPUs (AMD EPYC, Intel Xeon).", "levels of the glass in the DFT code, once with HSE06 and twice with dielectric-dependent PBE0, 6 runs (95 atoms): 432 to 1,003 s each on 16 vCPUs (AMD EPYC, Intel Xeon).", "melt and quench of the insulator on the channel with PET-MAD, 10 runs (277 atoms): 626 to 1,708 s each on 16 vCPUs (AMD EPYC, Intel Xeon).", "r²SCAN relaxation of the stack in the DFT code, 10 runs (367 atoms): 410 to 1,575 s each on 16 vCPUs (AMD EPYC, Intel Xeon)."]}